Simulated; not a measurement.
{"formula": "PbSe", "space_group": "Fm-3m", "property": "spontaneous polarisation and its reversal", "method": {"name": "the symmetry of the structure as r²SCAN+rVV10 relaxed it, within 0.03 Å", "program": "dft", "known_error": "A shallow polar well can be lost in this method, as that of SbSI, a real ferroelectric, was in our tests."}, "notes": ["The values leave out spin–orbit coupling.", "The remaining notes are on the crystal's structure and ground state.", "Without spin–orbit coupling, the gap in r²SCAN+rVV10 of a compound of Pb, Bi or Po can be far wider than the real one, as it is in PbTe and Bi₂Te₃.", "With spin–orbit coupling a gap in r²SCAN+rVV10 is usually too narrow, so it needn't be nearer the real one than the gap without."], "caution": "The crystal's structure or ground state is in some doubt; see the notes after the results.", "structure": {"cell": {"a": 6.14}, "sites": [["Pb", "4a", 0, 0, 0], ["Se", "4b", 0.5, 0.5, 0.5]], "relaxed_in": "r²SCAN+rVV10", "starting_structure": "a guess, made by putting other elements into a known structure and scaling its cell"}, "values": {"spontaneous_polarisation_μC_per_cm2": 0}, "ground_state": {"method": "r²SCAN+rVV10", "program": "dft", "energy_above_hull_meV_per_atom": 0, "magnetic_order": "none"}, "notes_on_the_results": {"notes": ["The polar starting structure relaxes into one that isn't polar, and so has nothing to reverse.", "The remaining notes are on the crystal's structure and ground state.", "The crystal's relaxation began in space group R3m with 2 atoms in the primitive cell, and ended within 0.03 Å of the higher symmetry of space group Fm-3m.", "The crystal's strongest bonds, judged by their lengths, formed layers before its relaxation, and now form a three-dimensional network.", "An estimate puts this formula's other structure higher. It rests on a stored DFT result in the DFT code's r²SCAN+rVV10."]}}